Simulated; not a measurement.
{"formula": "Mg3ZrRh4", "space_group": "R-3m", "property": "orbital make-up of the electronic states", "method": {"name": "r²SCAN, with Löwdin's projections of the states", "program": "our DFT code", "known_error": "In our tests on 61 crystals, our DFT code and VASP agreed within 0.05 eV on a centre and 1 point on a share nine times in ten, but another choice of orbitals often changes a share by 10 to 60% of itself, and typically moves a centre by 0.1 eV, or by 0.3 for an early metal's d and 0.7 for a metal's p."}, "notes": ["Our DFT code projects the states on free atoms' orbitals, made orthogonal by Löwdin's method, and our own script averages over energy, so counts and shares are approximate.", "A shell's centre is the mean energy of the middle 80% of its filled states, over all its element's atoms, and its marks are the means around their 10% and 90% points. Its count includes its share of the bonds, so a formally empty shell has one too.", "Energies are from the Fermi level, and states are counted down to −12 eV, or −17 for Zr 4d. A shell may have gaps between its marks, so its centre is a mean and needn't be a level. Weight in a distant band can pull a mark far out, and the centre too.", "Densities of states are of both spins, and are converged to about 5%, except beside narrow peaks and in dips. Those at the Fermi level are averaged over about 0.1 eV, so beside a steep edge they take in its tail.", "The rest of the states lies in shells that aren't named, such as most elements' outer s, or in no orbital, as between the atoms. Most metals' empty p shells aren't projected on, so their neighbours' counts and shares take in part of that weight."], "values": {"filled_shells": {"Zr 4d": {"electrons_per_atom": 2.9, "centre_eV": -2.93, "lower_mark_eV": -4.4, "upper_mark_eV": -1.1}, "Rh 4d": {"electrons_per_atom": 8.7, "centre_eV": -2.24, "lower_mark_eV": -3.8, "upper_mark_eV": -1.0}}, "states_at_the_fermi_level_per_eV_per_atom": 0.4, "mean_states_per_eV_per_atom_in_ranges_from_the_fermi_level": {"−1.5 to 0 eV": 0.96, "−0.3 to 0 eV": 0.43, "0 to 0.3 eV": 0.34, "0 to 1.5 eV": 0.35}, "shares_at_the_fermi_level_percent": {"Rh 4d": 56, "Zr 4d": 10, "the rest": 34}, "states_at_the_fermi_level_per_eV_per_atom_of_its_element": {"Zr 4d": 0.32, "Rh 4d": 0.45}}, "structure": {"cell": {"a": 4.45, "c": 21.649}, "sites": [["Mg", "3a", 0, 0, 0], ["Mg", "6c", 0, 0, 0.2534], ["Zr", "3b", 0, 0, 0.5], ["Rh", "6c", 0, 0, 0.125], ["Rh", "6c", 0, 0, 0.3762]], "relaxed_in": "r²SCAN", "starting_structure": "a calculated one from the Alexandria database"}, "ground_state": {"method": "r²SCAN", "program": "our DFT code", "energy_above_hull_meV_per_atom": 6, "magnetic_order": "none"}, "notes_on_the_results": {"notes": ["Within 1.5 eV of the Fermi level the density of states, per eV and atom and averaged over about 0.1 eV, is highest (2.06) at the lower end of that range. Within 1.5 eV of the Fermi level it is lowest (0.16) at +0.85 eV.", "The remaining notes are on the crystal's structure and ground state.", "The crystal lies 6 meV per atom above another structure of this formula, one from OQMD in space group P4/mmm."]}, "run_times": {"this_property": ["Our DFT code, r²SCAN single point with density of states (8 atoms, 9×9×9 k-mesh, 17×17×17 k-mesh for the density of states): 21 s on 16 vCPUs (AMD EPYC)."]}}